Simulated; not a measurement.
{"formula": "CuMg30AlO32", "space_group": "P4/mmm", "property": "refractive index and optical absorption", "method": {"name": "r²SCAN by independent particles, moved to HSE06's gap, without excitons, local fields, phonons or spin–orbit coupling", "program": "dft", "known_error": "In our tests on 54 crystals with direct gaps over 1.2 eV, it missed the refractive index measured below the gap by 3% on average, while Abbe numbers were about a quarter too high, and absorption near the edge was often only half the measured."}, "notes": ["The onsets share the error of HSE06's gap. In our tests on 80 compounds of Cu or Ag, HSE06 missed the measured gap by 0.35 eV on average, and was usually too narrow.", "The remaining notes are on the crystal's structure and ground state.", "r²SCAN binds monovalent Cu in oxides too weakly against divalent Cu and the metal, by about 0.1 eV for each Cu atom in our test against measurement. So it makes Cu₂O unstable against CuO and Cu, though the real one is stable.", "r²SCAN puts Cu's and Ag's filled d levels too high, so such a compound's gap is typically 0.8 to 1.5 eV too narrow, and can close."], "caution": "The crystal's structure or ground state is in some doubt; see the notes after the results.", "structure": {"cell": {"a": 8.411, "c": 8.4}, "sites": [["Cu", "1a", 0, 0, 0], ["Mg", "1b", 0, 0, 0.5], ["Mg", "1d", 0.5, 0.5, 0.5], ["Mg", "2e", 0, 0.5, 0.5], ["Mg", "2f", 0, 0.5, 0], ["Mg", "4j", 0.2463, 0.2463, 0], ["Mg", "4k", 0.2488, 0.2488, 0.5], ["Mg", "8s", 0.2471, 0, 0.2478], ["Mg", "8t", 0.2484, 0.5, 0.2501], ["Al", "1c", 0.5, 0.5, 0], ["O", "2g", 0, 0, 0.2615], ["O", "2h", 0.5, 0.5, 0.2363], ["O", "4i", 0, 0.5, 0.2499], ["O", "4l", 0.2658, 0, 0], ["O", "4m", 0.2526, 0, 0.5], ["O", "4n", 0.2673, 0.5, 0], ["O", "4o", 0.2532, 0.5, 0.5], ["O", "8r", 0.2505, 0.2505, 0.2494]], "relaxed_in": "r²SCAN", "starting_structure": "a calculated one from the Materials Project"}, "values": {"refractive_index_at_long_wavelengths": 1.68, "electronic_permittivity": 2.82, "refractive_index_at_589_nm": 1.69, "birefringence_at_long_wavelengths": 0.001, "birefringence_at_589_nm": 0.002, "abbe_number": 70, "onset_of_direct_absorption_at_1_per_μm_eV": 5.88, "onset_above_band_gap_eV": 2.45, "onset_of_direct_absorption_at_10_per_μm_eV": 7.4, "direct_absorption_at_589_nm_per_μm": 0, "efficiency_of_an_ideal_solar_cell_0.5_μm_thick_by_direct_absorption_percent": 0.0}, "ground_state": {"method": "r²SCAN", "program": "dft", "energy_above_hull_meV_per_atom": 31, "magnetic_order": "none"}, "notes_on_the_results": {"notes": ["Every transition is moved up by 1.60 eV, which makes the least direct gap 3.47 eV, as in HSE06. The band gap in HSE06 is 3.43 eV, and without phonons nothing is absorbed between the two. The calculated cell is nearly 32 copies of a smaller one, whose bands it folds together, so the least direct gap here may be an indirect gap of that smaller cell.", "The transition across r²SCAN's least direct gap, at Γ in this cell's folded zone, is forbidden or nearly so: its Kane energy 2|p|²/m is under 0.01 eV. No transition at that point up to 3.0 eV higher has a mean Kane energy of 1 eV.", "Direct absorption that is under 1 per μm, but can still matter in a thick piece, begins at the least direct gap of 3.47 eV.", "Some polarisation reaches 1 per μm at 5.80 eV, and at 6.41 eV all of them do, a spread of 0.62 eV. By axis, it is first reached at 5.80 eV across c and 6.41 eV along c. In between, the strongest absorption falls back to 1.2 per μm, at 6.02 eV.", "The remaining notes are on the crystal's structure and ground state.", "Another structure of this formula, one from the Materials Project in space group P4/mmm too but with its atoms arranged differently, lies 6 meV per atom below the crystal."]}, "run_times": {"this_property": ["HSE06 single point with band energies (64 atoms, 3×3×3 k-mesh, bands at 5 k-points): 47 s on 32 vCPUs (AMD EPYC).", "r²SCAN single point with independent-particle optics (64 atoms, 36 k-points, 405 bands, k·p interpolation between the k-points): 81 s on 16 vCPUs (AMD EPYC).", "r²SCAN single point with independent-particle optics (64 atoms, 36 k-points, 1 k-point for the optics, 82 empty bands): 23 s on 16 vCPUs (AMD EPYC).", "Together these used 53 vCPU-minutes."]}}